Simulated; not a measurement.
{"formula": "WC", "space_group": "P-6m2", "property": "the elastic constants, and the bulk, shear and Young's moduli", "method": {"name": "small strains, starting from the crystal as relaxed in OFR2", "program": "VASP 6.6.1", "run_in": "OFR2", "as_run": ["VASP strained the relaxed crystal, in OFR2."], "in_general": "The cell is strained slightly along each independent direction, its atoms are relaxed, and the elastic constants are read from the stresses, in the ground state's own method and magnetic order. The moduli are Hill's means for a dense polycrystal at 0 K. They say how a perfect crystal gives at first, and nothing of when it yields or breaks. Our DFT code, VASP or ABINIT gives the forces and stresses, and our own scripts fit the constants to them. Outside our DFT code they also relax the atoms, and they correct VASP's stress for its cutoff."}, "notes": ["VASP strained the relaxed crystal, in OFR2."], "values": {"bulk_modulus_in_GPa": 398, "shear_modulus_in_GPa": 285, "Young's_modulus_in_GPa": 690}, "structure": {"cell": {"a": 2.909, "c": 2.838}, "sites": [["W", "1a", 0, 0, 0], ["C", "1d", "1/3", "2/3", 0.5]], "relaxed_in": "OFR2", "starting_structure": "a measured one from the Crystallography Open Database"}, "notes_on_the_results": {"notes": ["Elastic constants in GPa (atoms relaxed under strains of about 2%, x along a and y in the plane of a and b): C₁₁ = 714, C₁₂ = 240, C₁₃ = 183, C₃₃ = 958, C₄₄ = 307.", "A polycrystal, by Hill's mean: bulk modulus 398 GPa, shear modulus 285 GPa, Young's modulus 690 GPa, Poisson's ratio 0.21."]}, "run_times": {"this_calculation": ["The learned potential PET-OMat, finite-difference Hessian to precondition DFT's relaxation, 4 runs (2 atoms): 1 to 8 s each on 4 vCPUs (AMD EPYC), summing to 17 s.", "VASP, OFR2 relaxation in a fixed cell for the elastic constants, 2 runs (2 atoms, 22,736 k-points, 1 step): 75 to 81 s each on 16 vCPUs (AMD EPYC).", "VASP, OFR2 relaxation in a fixed cell for the elastic constants, 2 runs (2 atoms, 22,736 k-points, 3 steps): 8.6 to 11 min each on 32 vCPUs.", "Together these used 11 vCPU-hours."]}}